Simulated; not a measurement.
{"formula": "RbNpSnTe3", "space_group": "P2_1/m", "property": "Bader charges", "method": {"name": "r²SCAN+rVV10, with Bader's analysis of the density", "program": "our DFT code", "known_error": "In our tests on over 100 crystals, our DFT code's and VASP's mean charges of an element differed by 0.01 e in the median, and by about 0.3 e at most, in perchlorates, where our DFT code's match a calculation with all the electrons."}, "notes": ["Sites are numbered by element in the order of the structure's list, and are given only where an element's atoms differ by 0.05 e or more.", "A Bader charge is not an oxidation state: in a salt it's usually smaller, and in an alloy it also counts how the atoms share the space.", "Our own script averages the atoms' charges, and gives any maximum of the density on a bond between two like atoms of a non-metal or metalloid to those atoms.", "The values leave out spin–orbit coupling.", "The remaining notes are on the crystal's structure and ground state.", "A partly filled 5f shell has several states in r²SCAN, and a calculation can end in one that is up to 0.1 eV per atom above the lowest, with another gap and another ranking of the magnetic orders.", "The ground state's moments on neptunium are the spins alone, without the orbital moments that spin–orbit coupling brings. The real moments on neptunium, and their order, may be quite different, or they may vanish.", "The ground state's two gaps alone don't show whether spin–orbit coupling has inverted the bands.", "With moments on an open 5f shell, the gap in r²SCAN+rVV10 was typically one to two thirds of HSE06's in our tests, both without spin–orbit coupling, which may narrow them.", "With spin–orbit coupling a gap in r²SCAN+rVV10 is usually too narrow, unless the bands are inverted, so it needn't be nearer the real one than the gap without.", "r²SCAN+rVV10 can choose the wrong magnetic order, or give one to a crystal that really has none."], "caution": "The crystal's structure or ground state is in some doubt; see the notes after the results.", "values": {"mean_charges_e": {"Rb": 0.8, "Np": 1.66, "Sn": 0.49, "Te": -0.98}, "charges_of_unlike_sites_e": {"Te1": -0.95, "Te2": -1.18, "Te3": -0.82}, "mean_basin_volumes_Å3": {"Rb": 29.8, "Np": 23.8, "Sn": 27.9, "Te": 49.0}}, "structure": {"cell": {"a": 9.399, "b": 4.475, "c": 11.861, "beta": 108.42}, "sites": [["Rb", "2e", 0.2265, 0.25, 0.2749], ["Np", "2e", 0.6373, 0.25, 0.1593], ["Sn", "2e", 0.128, 0.25, 0.5536], ["Te", "2e", 0.1095, 0.25, 0.7882], ["Te", "2e", 0.609, 0.25, 0.8897], ["Te", "2e", 0.6554, 0.25, 0.4332]], "relaxed_in": "r²SCAN+rVV10", "starting_structure": "a calculated one from the Alexandria database"}, "ground_state": {"method": "r²SCAN+rVV10", "program": "our DFT code", "energy_above_hull_meV_per_atom": 32, "magnetic_order": "ferromagnetic", "kind_of_order_is_decided_in_this_method": false}, "notes_on_the_results": {"notes": ["The basins leave out 3% of the cell, where the density is under 0.001 electrons per bohr³.", "The remaining notes are on the crystal's structure and ground state.", "The magnetic order is undecided, since an order that lay near or below parallel spins in rougher runs has no final run on this structure."]}, "run_times": {"this_property": ["Our DFT code, r²SCAN+rVV10 single point with Bader charges, with its SCF unconverged (24 atoms, 48 k-points, spin-polarised): 8.7 min on 16 vCPUs (AMD EPYC).", "Our DFT code, r²SCAN+rVV10 single point with Bader charges (24 atoms, 48 k-points, spin-polarised): 36 min on 32 vCPUs (Intel Xeon).", "Together these used 21 vCPU-hours."]}}